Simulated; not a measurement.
{"material": "amorphous C₄₈Si₂₇H₁₅N₁₀ at 2.221 g/cm³", "nominal_atomic_percent": {"C": 48.0, "H": 15.0, "N": 10.0, "Si": 27.0}, "how_its_cells_were_made": "Learned potentials (NEPs) cooled 6 melts of about 112 atoms (starting temperature 3600 to 4000 K) at 7.9 to 35 K/ps, at the stated density. Of several coolings of each, the amorphous one of lowest energy was annealed by the learned potential PET-MAD. The amorphous ones were 6 from NEP89. VASP, in r²SCAN+rVV10 without spin, then relaxed each glass's atoms at 0 K. Springs hindered gas molecules from forming while it was hot. The density is an input. So fast a quench leaves far more dangling bonds than a real film has, and the composition may really crystallise or unmix.", "cell": "Number 6 of 6. One cell's values scatter about the glass's.", "atoms_in_the_cell": {"C": 53, "H": 17, "N": 11, "Si": 30}, "structure": {"method": "A learned potential's quench, last relaxed in r²SCAN+rVV10 by our DFT code.", "cubic_cell_side_angstrom": 10.726, "positions_angstrom": {"C": [[1.86, 9.09, 8.0], [5.93, 5.91, 10.35], [2.66, 3.66, 1.61], [8.05, 3.78, 6.91], [9.34, 5.94, 6.76], [6.83, 0.84, 6.22], [5.21, 3.14, 7.11], [6.49, 3.21, 4.26], [7.11, 0.97, 10.04], [3.16, 6.63, 0.91], [0.28, 7.89, 0.57], [4.22, 10.7, 0.83], [3.5, 9.0, 5.54], [5.07, 4.76, 10.46], [10.63, 10.34, 8.8], [10.2, 10.5, 7.46], [3.05, 8.4, 8.37], [8.48, 7.46, 10.72], [3.94, 2.05, 9.95], [1.09, 9.68, 9.03], [2.2, 8.78, 5.56], [1.02, 1.34, 0.72], [0.03, 2.69, 5.49], [7.78, 4.89, 1.76], [4.07, 0.87, 10.66], [3.01, 7.76, 9.6], [3.75, 0.67, 7.27], [7.55, 8.56, 10.5], [4.2, 1.49, 4.54], [9.77, 10.72, 9.98], [8.86, 4.76, 7.49], [1.36, 4.04, 1.84], [0.38, 6.76, 3.92], [6.12, 6.6, 4.69], [7.3, 6.09, 5.27], [10.26, 2.97, 9.32], [10.54, 7.72, 3.14], [9.54, 2.46, 4.62], [0.15, 4.3, 2.07], [0.83, 3.76, 5.23], [1.27, 0.31, 1.55], [9.77, 7.67, 0.23], [6.18, 8.42, 10.62], [4.77, 9.29, 5.4], [0.19, 9.93, 6.43], [3.51, 1.19, 3.46], [1.38, 9.23, 6.67], [3.93, 7.29, 10.52], [6.75, 2.04, 9.29], [8.52, 6.65, 5.83], [0.61, 5.6, 9.17], [5.41, 7.21, 10.47], [9.14, 3.82, 4.01]], "H": [[0.32, 1.94, 6.23], [3.91, 10.67, 8.07], [7.91, 9.75, 8.23], [10.12, 10.12, 0.1], [9.92, 1.79, 3.82], [9.28, 10.27, 2.99], [9.83, 2.49, 8.43], [1.5, 9.67, 10.02], [8.87, 7.64, 5.53], [10.6, 10.07, 5.39], [3.01, 2.89, 2.38], [3.92, 8.33, 7.72], [7.95, 5.72, 2.47], [5.29, 4.21, 7.33], [2.77, 0.45, 6.84], [9.54, 7.55, 2.72], [9.32, 0.37, 7.24]], "N": [[5.12, 8.49, 2.56], [2.42, 3.5, 7.7], [1.76, 6.08, 6.34], [2.42, 9.0, 2.45], [7.28, 9.31, 4.41], [8.88, 2.13, 1.27], [6.08, 2.62, 1.32], [3.33, 6.79, 3.9], [3.78, 4.46, 5.19], [4.91, 4.92, 2.63], [6.92, 10.61, 1.89]], "Si": [[7.21, 9.62, 6.22], [6.87, 2.35, 7.45], [4.86, 3.1, 5.24], [3.95, 5.0, 1.18], [6.29, 3.9, 2.48], [7.25, 1.4, 1.09], [7.64, 1.67, 4.7], [2.29, 2.63, 0.07], [1.93, 7.08, 4.89], [7.78, 5.69, 0.04], [3.52, 7.71, 2.44], [0.36, 6.27, 7.4], [2.94, 10.67, 2.27], [1.27, 3.79, 9.04], [9.1, 3.68, 2.14], [3.77, 2.38, 7.99], [5.87, 8.35, 4.16], [1.57, 6.89, 10.4], [7.84, 10.5, 3.34], [4.57, 5.64, 4.17], [4.96, 0.37, 5.85], [5.66, 9.56, 1.27], [0.74, 9.04, 2.05], [2.3, 4.4, 6.16], [9.5, 4.71, 9.29], [8.04, 10.15, 9.65], [5.57, 3.06, 10.42], [10.68, 4.89, 4.01], [10.06, 1.7, 10.7], [7.7, 4.31, 5.15]]}}, "density": {"method": "It's an input.", "g_per_cm3": 2.22}, "pressure": {"method": "The static pressure at that density, in r²SCAN+rVV10 by our DFT code.", "known_error": "It was within 1.5 GPa of VASP's in 19 films. It depends on the quench, and isn't a prediction of a deposited film's stress.", "gpa": -1.8}, "thermal_conductivity": {"method": "Calculated by the harmonic theory of Allen and Feldman, in r²SCAN+rVV10 without spin, by our plane-wave PAW DFT code. That relaxed the cell's atoms again at its volume, to 0.003 eV/Å, and found its force constants by perturbation theory, at 500 eV and the k-point (¼, ¼, ¼). They were interpolated to 4×4×4 wavevectors. The long-ranged forces of the Born charges are left out in this cell, where the filled and empty levels at that k-point, which may be a defect's, lie within 0.5 eV, and the levels there are smeared by 0.05 eV. A mode's diffusivity sums its couplings to the others by the heat flux, and we gave that sum's delta function a Gaussian's standard deviation of 1.9 meV, which is four spacings of the lower half of the modes. The modes have Bose–Einstein statistics, and the structure is frozen at every temperature. Anharmonicity, the long free paths of sound waves, any electrons' heat and a film's interfaces are left out.", "known_error": "It failed its check, and can read far too low. For 17 films of silicon nitride, silicon and carbon at room temperature, it gave a median 0.7 of the measured value, and 0.4 to 1.0 for eight in ten. It told them apart no better than one constant does. Hydrogenated silicon came out at a third of the measured value, and a bulk diamond-like carbon at under a tenth. Three carbon films read 0.8 to 1.5 at room temperature, and 0.4 to 0.9 at 100 K.", "cautions": ["Some of these results are doubtful; see the notes after them."], "at_300_k_w_per_m_k": 0.969, "along_x_y_and_z_at_300_k_w_per_m_k": [1.07, 0.924, 0.911], "by_temperature_w_per_m_k": {"100 K": 0.4, "150 K": 0.623, "200 K": 0.782, "250 K": 0.892, "300 K": 0.969, "400 K": 1.06, "500 K": 1.12, "600 K": 1.15}, "notes_on_the_results": {"cautions": ["In this cell, halving or doubling the Gaussian changes the value at 100 K by 13%."]}}, "run_times": ["r²SCAN+rVV10 relaxation, perturbation theory and Allen–Feldman sums in our DFT code (111 atoms): 485 s on 16 vCPUs (AMD EPYC)."]}